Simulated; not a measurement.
{"formula": "Na3CeRh2Se6", "space_group": "C2/m", "property": "relaxed structure and formation energy", "method": {"name": "r²SCAN", "program": "dft", "known_error": "On compounds other than oxides and halides in our tests, it missed measured formation enthalpies by 0.06 eV per atom and volumes by 1.6% on average. Its competing phases and elements may have used any of our builds. Put on one zero, their energies agreed within 0.13 meV per atom in nine of ten, but about one magnetic run in fifty ended in another state."}, "notes": ["A learned potential took the relaxation's first steps, and DFT finished it. No distortion of lower symmetry was looked for, except any that an order of spins or orbitals brings, so the crystal may be unstable against one.", "The hull is built from a list of measured and predicted phases of these elements, in the same method. Most of those were relaxed by a learned potential and then loosely by DFT, which in a few left the potential's cell as it was.", "In our tests the cohesive energies of 22 transition metals missed by 0.4 eV per atom on average, and a compound carries its elements' errors in proportion.", "The states at the Fermi level are averaged over about 0.1 eV.", "A label such as Na1 counts that element's sites, in the structure's order.", "The formation energy is relative to bcc Na, fcc Ce, fcc Rh and trigonal Se.", "Our list of phases has no other structure of this formula, so none was compared.", "r²SCAN leaves the 4f electron of trivalent Ce at the Fermi level, which can make an insulator a metal. A partly filled 4f shell has several states in r²SCAN, and a calculation can end in one that is up to 0.1 eV per atom above the lowest.", "r²SCAN can give a metal moments that are too large, or that the real one lacks, and can choose the wrong order.", "The moment on Ce is the spin alone, without the orbital moment, which opposes the spin and is usually larger."], "caution": "Some of these results are doubtful; see the notes after them.", "structure": {"cell": {"a": 6.636, "b": 11.546, "c": 7.389, "beta": 108.03}, "sites": [["Na", "2a", 0, 0, 0], ["Na", "4g", 0, 0.3439, 0], ["Ce", "2d", 0, 0.5, 0.5], ["Rh", "4h", 0, 0.1674, 0.5], ["Se", "4i", 0.1959, 0, 0.7111], ["Se", "8j", 0.2395, 0.1886, 0.2893]], "relaxed_in": "r²SCAN", "before_relaxation": {"source": "a calculated one from the Alexandria database", "space_group": "C2/m", "cell": {"a": 6.634, "b": 11.489, "c": 7.468, "beta": 107.5}, "sites": [["Na", "2a", 0, 0, 0], ["Na", "4g", 0, 0.3427, 0], ["Ce", "2d", 0, 0.5, 0.5], ["Rh", "4h", 0, 0.1673, 0.5], ["Se", "4i", 0.1983, 0, 0.7091], ["Se", "8j", 0.2427, 0.1863, 0.2904]]}}, "values": {"formation_energy_eV_per_atom": -1.151, "energy_above_hull_meV_per_atom": 78, "cohesive_energy_eV_per_atom": 3.92, "band_gap_eV": 0.0, "states_at_fermi_level_per_eV_per_atom": 0.31, "unenhanced_sommerfeld_coefficient_mJ_per_K2_per_mol_of_atoms": 0.72, "density_g_per_cm3": 5.48, "volume_Å3_per_atom": 22.43, "magnetic_order": "ferromagnetic", "kind_of_order_is_decided_in_this_method": false, "net_moment_μB_per_formula_unit": 0.99, "dimensions_of_bonding": 3, "is_polar": false, "nearest_neighbours_Å": {"Rh–Se": 2.55, "Na–Se": 2.82, "Ce–Se": 2.91}, "neighbours": {"Na1": "6 Se (2 at 2.82 and 4 at 3.12 Å) [NaSe₆ octahedron, uneven bonds, angles 75 to 105°]", "Na2": "6 Se (2 at 2.86, 2 at 3.04 and 2 at 3.16 Å) [NaSe₆ octahedron, uneven bonds, angles 73 to 107°]", "Ce": "6 Se at 2.91 Å [CeSe₆ octahedron, angles 83 to 97°]", "Rh": "6 Se (2 at 2.55, 2 at 2.56 and 2 at 2.57 Å) [RhSe₆ octahedron, angles 82 to 99°]", "Se1": "2 Rh at 2.57 Å, 3 Na (1 at 2.82 and 2 at 3.04 Å) and 1 Ce at 2.91 Å", "Se2": "2 Rh at 2.55 and 2.56 Å (97° apart), 3 Na (1 at 2.86, 1 at 3.12 and 1 at 3.16 Å) and 1 Ce at 2.91 Å"}, "shortest_distances_of_other_pairs_Å": {"Na–Na": 3.61, "Rh–Rh": 3.83, "Ce–Rh": 3.84}, "lowest_mixture_of_other_formulas": [{"formula": "NaRhSe2", "space_group": "P-3m1", "share_of_atoms": 0.667, "formation_energy_eV_per_atom": -0.854, "structure_is_from": "Alexandria"}, {"formula": "NaCeSe2", "space_group": "R-3m", "share_of_atoms": 0.333, "formation_energy_eV_per_atom": -1.978, "structure_is_from": "the Materials Project"}], "energy_above_that_mixture_meV_per_atom": 78}, "notes_on_the_results": {"notes": ["Through its 6 Se, each Na shares edges with 6 Na, 2 Ce and 4 Rh, and corners with 2 Ce and 4 Rh. Through its 6 Se, Ce shares edges with 6 Na and 6 Rh, and corners with 6 Na. Through its 6 Se, Rh shares edges with 6 Na, 3 Ce and 3 Rh, and corners with 6 Na.", "The magnetic order is undecided, since the states that were compared may fill their orbitals differently.", "Any gap is under 0.05 eV. Its Fermi level lies about 0.2 eV above a gap of about 0.8 eV, with 1 electron between them for every 12 atoms."]}, "run_times": {"relaxation_and_ground_state": ["The learned potential PET-MAD, first guess at the structure, which DFT may not use (12 atoms): 16 s on 4 vCPUs (AMD EPYC).", "r²SCAN single point, 2 runs (12 atoms): 21 s (32 k-points, spin-polarised) and 30 s (120 k-points, light settings) on 4 vCPUs (Intel Xeon).", "r²SCAN single point, 3 runs (24 atoms, 90 k-points, spin-polarised): from 32 s to 2.5 min (light settings) on 16 vCPUs (Intel Xeon), summing to 5.5 min.", "r²SCAN relaxation (12 atoms, 180 k-points, spin-polarised, 7 steps): 7.3 min on 16 vCPUs (Intel Xeon).", "r²SCAN relaxation, 2 runs (24 atoms, 90 k-points, spin-polarised): 40 min (5 steps) and 63 min (7 steps) on 32 vCPUs (Intel Xeon).", "r²SCAN single point, 8 runs (spin-polarised): from 48 s (12 atoms, 180 k-points, light settings) to 6.7 min (12 atoms, 384 k-points) on 16 vCPUs (Intel Xeon), summing to 25 min.", "r²SCAN single point, 2 runs (24 atoms, 180 k-points, spin-polarised): 19 to 32 min each on 32 vCPUs (Intel Xeon).", "r²SCAN relaxation (24 atoms, 90 k-points, spin-polarised, 4 steps): 70 s on 16 vCPUs (Intel Xeon).", "r²SCAN single point with band energies, 3 runs (12 atoms, 384 k-points, spin-polarised): from 4.6 min (bands at 17 k-points) to 8.2 min (bands at 227 k-points) on 16 vCPUs (Intel Xeon), summing to 18 min.", "Together these used 97 vCPU-hours."]}}